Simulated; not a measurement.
{"material": "amorphous La₂O₃", "defect": "Sb in place of La", "method": "These results are calculated by density functional theory, in the hybrid HSE06 unless a key names another functional. The film is modelled by 6 periodic cells, with no surface, which were chosen from 9 for a low energy and a wide gap. First the learned potential PET-MAD-S 1.6 quenched them from the melt at about 400 K/ps, with springs to keep hot anions from pairing. r²SCAN then aged each by keeping whichever of over 100 local disturbances lowered it, and r²SCAN+rVV10 relaxed it to zero stress. Plain r²SCAN then relaxed its atoms once more. Each site is a random La atom of a cell. The film only relaxes about the defect, and isn't melted or annealed with it, so an impurity that was there during growth may be bonded otherwise. Our plane-wave PAW DFT code relaxed each charge at fixed volume and spin, first in r²SCAN (500 eV) from distorted starts and from the neighbouring charges' structures, and then in HSE06 (450 eV) from the best of those, at Γ. Spin–orbit coupling and zero-point motion are left out. Charged cells have Kumagai and Oba's correction, and vertical levels that of Gake et al., both in our own code, with the film's dielectric constants from perturbation theory in r²SCAN, at Γ in one to three of its cells.", "known_error": "In our tests, mostly on vacancies, H and main-group guests in oxides and nitrides, a site's thermodynamic level in HSE06 moved by 0.05 eV in VASP at the same structures (root mean square), by 0.2 in a cell four times as large, and by 0.2 with 60% more starts, which moved a mean of six sites by 0.1. Most hardly moved, and a few by 1 eV or more. Those starts moved HSE06's vertical levels by 0.4 eV, and formation energies in both HSE06 and r²SCAN by 0.2, apart from two sites in Si₃N₄. Where we compared them, HSE06's gaps of such cells lay from about 1.5 eV under measured ones (SiO₂ and AlN) to about 1 over (Nb₂O₅), so whether a level near an edge is in a real film's gap isn't settled.", "check_against_measurements": "In HSE06, eleven vertical levels in amorphous oxides were 0.9 eV from measured absorption, photoemission and detrapping energies (root mean square), which misses our bar of 0.6, though an absorption also has the attraction that these leave out. The error in a change was 1.2 eV, against 2.1 for predicting none. HSE06's thermodynamic levels in two silicate glasses failed against redox potentials in melts: under 80% of pairs were in order, and changes were worse than predicting none. A melt compensates each charge and these cells don't, and the errors follow the defect's charge, by about 1 eV for each unit.", "definitions": "A level is the Fermi level at which two relaxed charges are equal in energy, whatever barrier lies between them. A vertical level keeps the atoms of its first charge, and has no attraction between electron and hole. Each method's edges are its own highest filled and lowest empty levels of the same cell with nothing added. They can be tail states, and they and the film's own traps can lie on the miscoordinated atoms that a fast quench leaves. U is the level at which a charge gains an electron less that at which it loses one. It is given only at sites where every carrier is on or beside the defect, and the spin on the Sb changes in both steps with no bond between anions made or broken, so its mean needn't be the difference of the mean levels. A carrier counts as spread if under about half of it lies in a sphere of 15 atoms' volume. So small a cell can't hold a shallow, hydrogen-like state. A state with no unpaired electron is spin-restricted. Each method has its own state of each charge, which is the lowest that it found, except that one with a spread carrier has to be 0.7 eV lower to count, and one with a carrier trapped elsewhere 0.5 eV. Charges that weren't tried can be lower, as the film itself can trap further carriers. A bond is any contact within 0.45 Å of the covalent radii's sum that no third atom bridges at over 80°. Formation energies have the Fermi level at the method's own valence edge, and exchange atoms with rhombohedral Sb and double hcp La. They leave out what the glass itself gained, where undoing the defect shows a gain. If the Sb held all the change, its formal valence would be the charge plus 3.", "charges_tried": ["+2", "+1", "0", "−1"], "sites": 6, "levels": [{"charges": "+2/+1", "above_valence_edge_in_hse06_ev": {"mean": 3.29, "standard_deviation": 0.39, "sites": 6}, "below_conduction_edge_in_hse06_ev": {"mean": 1.47, "standard_deviation": 0.34, "sites": 6}, "above_valence_edge_by_site_in_hse06_ev": [3.44, 3.55, 3.59, 3.58, 2.86, 2.72], "above_valence_edge_in_r2scan_ev": {"mean": 2.47, "standard_deviation": 0.42, "sites": 6}}, {"charges": "+1/0", "above_valence_edge_in_hse06_ev": {"mean": 1.48, "standard_deviation": 0.44, "sites": 6}, "below_conduction_edge_in_hse06_ev": {"mean": 3.27, "standard_deviation": 0.4, "sites": 6}, "above_valence_edge_by_site_in_hse06_ev": [1.85, 1.19, 1.73, 2.01, 0.88, 1.24], "above_valence_edge_in_r2scan_ev": {"mean": 0.79, "standard_deviation": 0.43, "sites": 6}}, {"charges": "0/−1", "above_valence_edge_in_hse06_ev": {"mean": 3.97, "standard_deviation": 0.29, "sites": 6}, "below_conduction_edge_in_hse06_ev": {"mean": 0.78, "standard_deviation": 0.3, "sites": 6}, "above_valence_edge_by_site_in_hse06_ev": [4.31, 3.58, 3.79, 4.07, 3.82, 4.28], "above_valence_edge_in_r2scan_ev": {"mean": 3.17, "standard_deviation": 0.27, "sites": 6}}, {"charges": "+2/0", "above_valence_edge_in_hse06_ev": {"mean": 2.39, "standard_deviation": 0.38, "sites": 6}, "below_conduction_edge_in_hse06_ev": {"mean": 2.37, "standard_deviation": 0.33, "sites": 6}, "above_valence_edge_by_site_in_hse06_ev": [2.65, 2.37, 2.66, 2.79, 1.87, 1.98], "above_valence_edge_in_r2scan_ev": {"mean": 1.63, "standard_deviation": 0.4, "sites": 6}}], "vertical_levels": [{"from_charge": "+1", "to_charge": "+2", "above_valence_edge_in_hse06_ev": {"mean": 1.03, "standard_deviation": 0.63, "sites": 6}, "below_conduction_edge_in_hse06_ev": {"mean": 3.72, "standard_deviation": 0.54, "sites": 6}, "above_valence_edge_by_site_in_hse06_ev": [1.54, 1.22, 0.92, 1.73, 0.86, -0.06], "notes_on_hse06": ["At 1 of the 6 sites it lies within the valence band."]}, {"from_charge": "+1", "to_charge": "0", "above_valence_edge_in_hse06_ev": {"mean": 3.43, "standard_deviation": 0.43, "sites": 6}, "below_conduction_edge_in_hse06_ev": {"mean": 1.32, "standard_deviation": 0.34, "sites": 6}, "above_valence_edge_by_site_in_hse06_ev": [3.76, 3.63, 3.35, 3.84, 3.36, 2.66]}, {"from_charge": "0", "to_charge": "+1", "above_valence_edge_in_hse06_ev": {"mean": 0.13, "standard_deviation": 0.24, "sites": 4}, "below_conduction_edge_in_hse06_ev": {"mean": 4.62, "standard_deviation": 0.2, "sites": 4}, "above_valence_edge_by_site_in_hse06_ev": [0.12, null, 0.09, 0.45, null, -0.13], "notes_on_hse06": ["At 2 of the 6 sites there is no value, as a carrier lay away from the defect, the orbital nearest the gap wasn't the defect's, the changed state wasn't found on it, or a calculation failed. The mean leaves such sites out.", "At 1 of the 6 sites it lies within the valence band."]}, {"from_charge": "−1", "to_charge": "0", "above_valence_edge_in_hse06_ev": {"mean": 2.2, "standard_deviation": 0.69, "sites": 6}, "below_conduction_edge_in_hse06_ev": {"mean": 2.56, "standard_deviation": 0.62, "sites": 6}, "above_valence_edge_by_site_in_hse06_ev": [3.18, 1.54, 1.8, 2.53, 2.64, 1.51]}], "u_by_charge_in_hse06_ev": {"+1": {"mean": -1.81, "standard_deviation": 0.33, "sites": 6}, "0": {"mean": 2.49, "standard_deviation": 0.42, "sites": 6}}, "states_in_hse06": [{"charge": "+2", "sites_where_it_is_the_lowest_of_the_charges_tried_somewhere_in_the_gap": 6, "sites_by_unpaired_electrons": {"0": 6}, "bonds_of_the_added_Sb": {"O": {"mean_number": 6.0, "mean_length_angstrom": 2.02}}, "formation_energy_in_r2scan_ev": {"mean": 2.1, "standard_deviation": 0.37, "sites": 6}}, {"charge": "+1", "sites_by_where_its_carriers_lie": {"on or beside the defect": 6}, "sites_where_it_is_the_lowest_of_the_charges_tried_somewhere_in_the_gap": 0, "sites_by_unpaired_electrons": {"1": 6}, "sites_by_element_with_most_spin": {"Sb": 6}, "spin_on_the_added_Sb_where_the_state_has_unpaired_electrons": {"mean": 0.33, "standard_deviation": 0.04, "sites": 6}, "bonds_of_the_added_Sb": {"O": {"mean_number": 4.8, "mean_length_angstrom": 2.08}}, "formation_energy_in_r2scan_ev": {"mean": 4.57, "standard_deviation": 0.31, "sites": 6}}, {"charge": "0", "sites_by_where_its_carriers_lie": {"on or beside the defect": 6}, "sites_where_it_is_the_lowest_of_the_charges_tried_somewhere_in_the_gap": 6, "sites_by_unpaired_electrons": {"0": 6}, "bonds_of_the_added_Sb": {"O": {"mean_number": 3.0, "mean_length_angstrom": 1.98}, "La": {"mean_number": 0.2, "mean_length_angstrom": 3.29}}, "formation_energy_in_r2scan_ev": {"mean": 5.37, "standard_deviation": 0.66, "sites": 6}}, {"charge": "−1", "sites_by_where_its_carriers_lie": {"on or beside the defect": 6}, "sites_where_it_is_the_lowest_of_the_charges_tried_somewhere_in_the_gap": 6, "sites_by_unpaired_electrons": {"1": 6}, "sites_by_element_with_most_spin": {"Sb": 6}, "spin_on_the_added_Sb_where_the_state_has_unpaired_electrons": {"mean": 0.45, "standard_deviation": 0.12, "sites": 6}, "bonds_of_the_added_Sb": {"O": {"mean_number": 3.0, "mean_length_angstrom": 2.11}, "La": {"mean_number": 0.2, "mean_length_angstrom": 3.45}}, "formation_energy_in_r2scan_ev": {"mean": 8.54, "standard_deviation": 0.78, "sites": 6}}], "film": {"cells": 6, "atoms_in_a_cell": {"La": 42, "O": 63}, "atoms_of_all_its_cells_by_number_of_bonds_in_r2scan": {"La": {"5": 21, "6": 139, "7": 86, "8": 6}, "O": {"3": 15, "4": 277, "5": 82, "6": 4}}, "density_in_r2scan_rvv10_g_per_cm3": 6.2, "static_dielectric_constant_in_r2scan": 27.33, "electronic_dielectric_constant_in_r2scan": 4.31, "gap_in_hse06_ev": 4.76, "gap_in_r2scan_ev": 3.74, "cells_found_to_trap_one_hole_stably_with_nothing_added_in_hse06": "6 of 6", "level_of_that_hole_above_valence_edge_in_hse06_ev": {"mean": 0.87, "standard_deviation": 0.08, "sites": 6}, "cells_found_to_trap_one_electron_stably_with_nothing_added_in_hse06": "6 of 6", "level_of_that_electron_above_valence_edge_in_hse06_ev": {"mean": 4.09, "standard_deviation": 0.18, "sites": 6}}, "run_times": ["a batch of r²SCAN relaxations in our DFT code, 175 runs (105 atoms): 15 to 1,435 s each on 16 vCPUs (AMD EPYC, Intel Xeon).", "a batch of HSE06 relaxations in our DFT code, 44 runs (105 atoms): 55 to 448 s each on 16 vCPUs (AMD EPYC).", "a batch of HSE06 single points in our DFT code, 6 runs (105 atoms): 147 to 308 s each on 16 vCPUs (AMD EPYC)."]}